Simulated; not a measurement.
{"formula": "Cu2(OH)3Cl", "space_group": "P2_1/c", "property": "altermagnetism and spin splitting", "method": {"name": "r²SCAN+U (U = 3 eV on Cu)", "program": "dft", "known_error": "Its classing of a given order agreed with a second analysis for all 137 antiferromagnets in our tests, and r²SCAN overstated the largest splitting by 40% in the one metal that we set against photoemission (Yang et al., arXiv:2405.12575)."}, "notes": ["These values belong to the calculated collinear order, which may well not be the real one, and another order would have others.", "The remaining notes are on the crystal's structure and ground state.", "In our tests on ten oxides and oxychlorides of divalent Cu, the gap in r²SCAN with a U missed measured ones by 0.4 eV on average, and was from 1.0 too narrow to 0.4 too wide.", "r²SCAN+U can choose the wrong magnetic order, or give one to a crystal that really has none."], "caution": "The crystal's structure or ground state is in some doubt; see the notes after the results.", "structure": {"cell": {"a": 6.155, "b": 6.852, "c": 10.05, "beta": 117.01}, "sites": [["Cu", "2a", 0, 0, 0], ["Cu", "2b", 0.5, 0, 0], ["Cu", "4e", 0.0098, 0.2338, 0.2521], ["O", "4e", 0.1445, 0.5201, 0.7246], ["O", "4e", 0.2173, 0.6772, 0.4607], ["O", "4e", 0.262, 0.2089, 0.9507], ["H", "4e", 0.2649, 0.7099, 0.0278], ["H", "4e", 0.3023, 0.1854, 0.5224], ["H", "4e", 0.3225, 0.5216, 0.77], ["Cl", "4e", 0.3079, 0.5066, 0.1911]], "relaxed_in": "r²SCAN+U (U = 3 eV on Cu)", "starting_structure": "a measured one from the Crystallography Open Database"}, "values": {"is_altermagnet": true, "largest_spin_moment_within_a_sphere_μB": 0.73, "wave_type": "d", "mean_splitting_in_the_top_1_eV_of_filled_states_eV": 0.031, "mean_splitting_in_the_bottom_1_eV_of_empty_states_eV": 0.016, "largest_splitting_in_those_filled_states_eV": 0.195, "is_clearly_below_other_sorts_of_order": false, "best_other_order_less_best_altermagnet_meV_per_magnetic_atom": null}, "ground_state": {"method": "r²SCAN+U", "program": "dft", "energy_above_hull_meV_per_atom": 0, "magnetic_order": "antiferromagnetic", "kind_of_order_is_decided_in_this_method": false}, "notes_on_the_results": {"notes": ["In the calculated order, spins are opposed in all of the Cu1–Cu3 pairs at 2.97 Å and in all of the Cu1–Cu2 pairs at 3.08 Å. An element's sites are numbered as they come in the structure. The real crystal's pattern can be another.", "It is an altermagnet, of d-wave type. No translation or inversion takes one spin's atoms to the other's, but a twofold screw rotation does. So the two spins' bands are split, with a sign that changes across two surfaces through Γ. Of the orders that were searched, the best that isn't an altermagnet came out no higher than it. That compares the best order of each sort on the structure and k-points of the search's rougher runs, and so leaves out what each gains by relaxing. An order that alternates from cell to cell is no altermagnet. For each of the 7 distinct ways to double the cell, the one that is most like this order was also run, with no atom moved from this order's own relaxed structure. The lowest of those, which alternates across the (1 0 −1) planes, lies 1.2 meV per Cu higher.", "The splittings leave out spin–orbit coupling, and are between each band and the same band of the other spin at its k-point. A mean splitting is over a mesh of 251 k-points that is skewed to keep off the planes where symmetry allows no splitting. The largest splitting found in the top 1 eV of the filled states is 0.19 eV, between −1.05 and −0.86 eV from the valence top, at a point near k = (0.15, 0.17, 0.38). Bands are paired in order of energy, which understates a splitting where they cross. Here k is in the reciprocal axes of the conventional cell.", "The remaining notes are on the crystal's structure and ground state.", "The magnetic order is undecided, since the lowest states are too close to rank with confidence.", "The gap depends on the order: in r²SCAN+U and on the same k-points, another state, with a net moment of 0.5 μB per formula unit, has a gap that is 0.10 eV narrower."]}, "run_times": {"this_property": ["r²SCAN+U single point with band energies (36 atoms, 96 k-points, bands at 125 k-points, spin-polarised): 2.3 min on 16 vCPUs (Intel Xeon).", "r²SCAN+U single point, 8 runs (spin-polarised): from 79 s to 4.6 min (both of those: 72 atoms, 48 k-points) on 16 vCPUs (Intel Xeon), summing to 22 min.", "Together these used 6.5 vCPU-hours."]}}